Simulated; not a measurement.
{"formula": "Sr2Ti2O5", "space_group": "Cmmm", "property": "relaxed structure and formation energy", "method": {"name": "r²SCAN+U (U = 1.4 eV on Ti)", "program": "dft", "known_error": "On oxides and halides with a U in our tests, it missed measured formation enthalpies by 0.03 eV per atom and volumes by 1% on average. Its competing phases and elements may have used any of our builds. Put on one zero, their energies agreed within 0.13 meV per atom in nine of ten, but about one magnetic run in fifty ended in another state."}, "notes": ["A learned potential took the relaxation's first steps, and DFT finished it. No distortion of lower symmetry was looked for, except any that an order of spins or orbitals brings, so the crystal may be unstable against one.", "The hull is built from a list of measured and predicted phases of these elements, in the same method. Most of those were relaxed by a learned potential and then loosely by DFT, which in a few left the potential's cell as it was.", "The energies of the metals with a U, and of O₂, F₂ and Cl₂, each have a shift that is fitted to measured formation enthalpies.", "A label such as O1 counts that element's sites, in the structure's order.", "The formation energy is relative to fcc Sr (ferromagnetic in r²SCAN, unlike the real metal; the moments lower that metal by about 8 meV per Sr atom), Ti's fitted energy and O₂'s fitted energy.", "The relaxed crystal is itself among the listed phases, one from the Materials Project.", "r²SCAN+U can choose the wrong magnetic order, or give one to a crystal that really has none.", "A U can give moments to a compound with one d electron that really has none, as it does the metal SrVO₃, and VO₂, whose ions really pair."], "caution": "Some of these results are doubtful; see the notes after them.", "values": {"formation_energy_eV_per_atom": -3.156, "energy_above_hull_meV_per_atom": 79, "band_gap_eV": 0.0, "states_at_fermi_level_per_eV_per_atom": 0.013, "unenhanced_sommerfeld_coefficient_mJ_per_K2_per_mol_of_atoms": 0.03, "density_g_per_cm3": 4.89, "volume_Å3_per_atom": 13.24, "magnetic_order": "antiferromagnetic", "kind_of_order_is_decided_in_this_method": true, "net_moment_μB_per_formula_unit": 0.0, "dimensions_of_bonding": 3, "is_polar": false, "nearest_neighbours_Å": {"Ti–O": 1.95, "Sr–O": 2.62}, "neighbours": {"Sr": "10 O at 2.62 to 2.97 Å", "Ti": "5 O (3 at 1.95 and 2 at 2.01 Å) [TiO₅ square pyramid]", "O1": "2 Ti at 1.95 Å (180° apart) and 4 Sr at 2.74 Å", "O2": "2 Ti at 2.01 Å (180° apart) and 4 Sr at 2.72 Å", "O3": "2 Ti at 1.95 Å (162° apart) and 4 Sr (2 at 2.62 and 2 at 2.97 Å)"}, "shortest_distances_of_other_pairs_Å": {"Sr–Ti": 3.36, "Ti–Ti": 3.79, "Sr–Sr": 3.84}, "lowest_mixture_of_other_formulas": [{"formula": "Sr4Ti3O10", "space_group": "I4/mmm", "share_of_atoms": 0.944, "formation_energy_eV_per_atom": -3.425, "structure_is_from": "the Materials Project"}, {"formula": "Ti", "share_of_atoms": 0.056}], "energy_above_that_mixture_meV_per_atom": 79}, "structure": {"cell": {"a": 7.685, "b": 8.054, "c": 3.85}, "sites": [["Sr", "4i", 0, 0.2579, 0], ["Ti", "4h", 0.2467, 0, 0.5], ["O", "2c", 0.5, 0, 0.5], ["O", "4f", 0.25, 0.25, 0.5], ["O", "4g", 0.2077, 0, 0]], "relaxed_in": "r²SCAN+U (U = 1.4 eV on Ti)", "before_relaxation": {"source": "a calculated one from the Materials Project", "space_group": "Cmmm", "cell": {"a": 7.815, "b": 7.951, "c": 3.94}, "sites": [["Sr", "4i", 0, 0.2535, 0], ["Ti", "4h", 0.2504, 0, 0.5], ["O", "2c", 0.5, 0, 0.5], ["O", "4f", 0.25, 0.25, 0.5], ["O", "4g", 0.2252, 0, 0]]}}, "notes_on_the_results": {"notes": ["The states at the Fermi level are averaged over about 0.1 eV. The mesh of k-points doesn't resolve so few, so they and the Sommerfeld coefficient are only rough.", "Through its 10 O, Sr shares faces with 5 Sr and 4 Ti, edges with 1 Sr and 4 Ti, and corners with 10 Sr. Through its 5 O, Ti shares faces with 4 Sr, edges with 4 Sr, and corners with 5 Ti (Ti–O–Ti 162 to 180°).", "Another structure of this formula, one from the Materials Project in space group Cm, lies 16 meV per atom below the crystal. That structure has a formation energy of −3.172 eV per atom and 13.6 Å³ per atom, and is listed with 18 atoms in its primitive cell. On its own mesh of k-points, that structure's gap is 0.1 eV in r²SCAN+U (a full calculation may find another magnetic order, and a gap that differs by about 1 eV).", "The lowest calculated mixture of competing phases rests on the fitted energy of Ti, with which that metal's compounds are usually off by 0.1 eV for each of its atoms, and seldom by over 0.3. Alloys and other metal-rich compounds of Ti are left out in r²SCAN+U, and one of them might lower the mixture.", "Occupations of the d shells' natural orbitals, out of 1 for each spin, with U = 1.4 eV on Ti: Ti, majority 0.61, 0.41, 0.26, 0.15 × 2 and minority 0.25, 0.19, 0.15, 0.14, 0.11.", "The electrons with a U may settle in several states, and this is the lowest that a search found in this cell.", "Any gap is under 0.05 eV, as the valence and conduction bands touch or nearly do. They are at most 0.01 eV apart.", "The crystal comes out as a metal with its U, which suits insulators: a U favours moments, and an order of charges or orbitals that would open a gap can be missed."]}, "run_times": {"relaxation_and_ground_state": ["The learned potential PET-MAD, first guess at the structure, which DFT may not use (9 atoms): 11 s on 4 vCPUs (Intel Xeon).", "r²SCAN+U single point, 15 runs: from 7 s (9 atoms, 216 k-points, light settings) to 45 s (9 atoms, 216 k-points, spin-polarised, light settings) on 4 vCPUs (AMD EPYC), summing to 4.1 min.", "r²SCAN+U single point, 7 runs (spin-polarised): from 9 s (18 atoms, 128 k-points, light settings) to 17 s (18 atoms, 126 k-points, light settings) on 16 vCPUs (AMD EPYC), summing to 91 s.", "r²SCAN+U search for the lowest filling of the orbitals, 2 runs (spin-polarised, light settings): 12 s (18 atoms, 16 k-points) and 16 s (9 atoms, 24 k-points) on 4 vCPUs (AMD EPYC).", "r²SCAN+U relaxation, 5 runs: from 9 s (9 atoms, 300 k-points, 7 steps) to 14 s (18 atoms, 72 k-points, spin-polarised, 5 steps) on 16 vCPUs (AMD EPYC), summing to 63 s.", "r²SCAN+U single point with band energies, 4 runs (18 atoms, 400 k-points, spin-polarised): from 14 s (bands at 16 k-points) to 37 s (bands at 155 k-points) on 16 vCPUs (AMD EPYC), summing to 86 s.", "Together these used 83 vCPU-minutes."]}}